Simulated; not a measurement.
{"formula": "La8Co2S", "space_group": "C2/m", "property": "relaxed structure and formation energy", "method": {"name": "r²SCAN", "program": "dft", "known_error": "On magnetic metals in our tests, it missed measured formation enthalpies by 0.08 eV per atom and volumes by 2% on average. Its competing phases and elements may have used any of our builds. Put on one zero, their energies agreed within 0.13 meV per atom in nine of ten, but about one magnetic run in fifty ended in another state."}, "notes": ["A learned potential took the relaxation's first steps, and DFT finished it. No distortion of lower symmetry was looked for, except any that an order of spins or orbitals brings, so the crystal may be unstable against one.", "The hull is built from a list of measured and predicted phases of these elements, in the same method. Most of those were relaxed by a learned potential and then loosely by DFT, which in a few left the potential's cell as it was.", "In our tests the cohesive energies of 22 transition metals missed by 0.4 eV per atom on average, and a compound carries its elements' errors in proportion.", "The states at the Fermi level are averaged over about 0.1 eV.", "A label such as La1 counts that element's sites, in the structure's order.", "Our list of phases has no other structure of this formula, so none was compared.", "r²SCAN can give a metal moments that are too large, or that the real one lacks, and can choose the wrong order."], "values": {"formation_energy_eV_per_atom": -0.377, "energy_above_hull_meV_per_atom": 107, "cohesive_energy_eV_per_atom": 4.36, "band_gap_eV": 0.0, "states_at_fermi_level_per_eV_per_atom": 0.86, "unenhanced_sommerfeld_coefficient_mJ_per_K2_per_mol_of_atoms": 2.03, "density_g_per_cm3": 6.16, "volume_Å3_per_atom": 30.92, "magnetic_order": "antiferromagnetic", "kind_of_order_is_decided_in_this_method": true, "net_moment_μB_per_formula_unit": 0.0, "dimensions_of_bonding": 3, "is_polar": false, "nearest_neighbours_Å": {"La–Co": 2.75, "La–S": 2.87}, "neighbours": {"La1": "2 Co at 2.81 Å (87° apart) and 10 La at 3.42 to 3.87 Å", "La2": "2 Co at 2.75 Å, 1 S at 3.00 Å and 12 La at 3.72 to 4.19 Å [1 more Co at 4.14 Å]", "La3": "2 Co at 3.06 Å (79° apart) and 11 La at 3.42 to 4.00 Å", "La4": "2 S at 2.87 Å (85° apart), 1 Co at 3.60 Å and 7 La at 3.74 to 3.88 Å", "Co": "7 La (6 at 2.75 to 3.06 and 1 at 3.60 Å)", "S": "6 La (4 at 2.87 and 2 at 3.00 Å) [SLa₆ octahedron, angles 85 to 95°]"}, "shortest_distances_of_other_pairs_Å": {"Co–Co": 3.87}, "lowest_mixture_of_other_formulas": [{"formula": "La4Co", "space_group": "I4_1/amd", "share_of_atoms": 0.758, "formation_energy_eV_per_atom": -0.05, "structure_is_from": "Alexandria"}, {"formula": "LaS", "space_group": "Fm-3m", "share_of_atoms": 0.182, "formation_energy_eV_per_atom": -2.435, "structure_is_from": "the Materials Project"}, {"formula": "LaCo", "space_group": "P6_3/mmc", "share_of_atoms": 0.061, "formation_energy_eV_per_atom": -0.07, "structure_is_from": "our own calculations"}], "energy_above_that_mixture_meV_per_atom": 107}, "structure": {"cell": {"a": 19.214, "b": 3.869, "c": 9.183, "beta": 94.99}, "sites": [["La", "4i", 0.1047, 0, 0.5619], ["La", "4i", 0.1535, 0, 0.9626], ["La", "4i", 0.2796, 0, 0.6705], ["La", "4i", 0.4799, 0, 0.7701], ["Co", "4i", 0.3334, 0, 0.2462], ["S", "2a", 0, 0, 0]], "relaxed_in": "r²SCAN", "before_relaxation": {"source": "a calculated one from the Alexandria database", "space_group": "C2/m", "cell": {"a": 19.234, "b": 3.875, "c": 9.031, "beta": 94.18}, "sites": [["La", "4i", 0.1066, 0, 0.5602], ["La", "4i", 0.1523, 0, 0.9643], ["La", "4i", 0.2796, 0, 0.6696], ["La", "4i", 0.4823, 0, 0.7723], ["Co", "4i", 0.3311, 0, 0.2595], ["S", "2a", 0, 0, 0]]}}, "notes_on_the_results": {"notes": ["The formation energy is relative to double hcp La, ferromagnetic fcc Co (lower in r²SCAN than its usual form) and orthorhombic S₈."]}, "run_times": {"relaxation_and_ground_state": ["The learned potential PET-OMat, first guess at the structure, which DFT may not use (11 atoms): 16 s on 4 vCPUs (AMD EPYC).", "r²SCAN single point, 3 runs (11 atoms): from 22 s (108 k-points, light settings) to 2.0 min (36 k-points, spin-polarised) on 4 vCPUs (Intel Xeon), summing to 4.3 min.", "r²SCAN single point, 25 runs (spin-polarised): from 12 s (11 atoms, 108 k-points, light settings) to 6.6 min (22 atoms, 60 k-points, light settings) on 16 vCPUs, summing to 33 min.", "r²SCAN relaxation, 3 runs (spin-polarised): from 83 s (11 atoms, 120 k-points, 8 steps) to 2.4 min (11 atoms, 120 k-points, 9 steps) on 16 vCPUs, summing to 5.4 min.", "r²SCAN single point with band energies (22 atoms, 140 k-points, bands at 127 k-points, spin-polarised): 2.5 min on 16 vCPUs (AMD EPYC).", "Together these used 11 vCPU-hours."]}}